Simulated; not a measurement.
{"material": "amorphous Ge₂₀Ag₆Te₇₄", "family": "selector and phase-change alloys", "design": {"base": "Te", "second": "Ag", "second_percent": 6, "third": "Ge", "third_percent": 20, "fourth": null, "fourth_percent": 0}, "nominal_atomic_percent": {"Ag": 6.0, "Ge": 20.0, "Te": 74.0}, "method": "One cell of this glass, which learned potentials quenched from the melt and DFT then relaxed. One cell's values scatter about the glass's. The melts were cooled under a load, which was chosen to bring six trial glasses near their measured densities. So fast a quench leaves more disorder than a real glass has, and the composition may really crystallise or unmix. VASP then calculated the cells in r²SCAN+rVV10 at one k-point, without spin. A cell counts as relaxed if no force is over 0.15 eV/Å. A learned potential proposes how the ions follow a strain or a field, and directions in which it slides are pinned. That can leave one cell's modulus a fifth too high. The moduli are Voigt's averages, an upper bound. Neighbours are counted within 0.4 Å of the sum of their covalent radii but not across four-membered rings, and their means are over the atoms. The mean bond length averages each kind of bond's median. The formation energy is from the elements' crystals and molecules, whose runs had their own cutoff and k-meshes, with no correction. The electrons' responses are plain r²SCAN's. The spectrum is of independent electrons on a finer mesh, with the empty bands raised by HSE06's shift. Tauc's line is fitted where α is 100,000 to 400,000 per cm. The index is at 1550 nm, from that spectrum alone. The index leaves out the defects' absorption, below the Tauc gap or under 0.25 eV in r²SCAN. A nearly gapless cell's index can be a fifth from the others'.", "check_against_measurements": {"summary": "Against measurements on chalcogenide films and glasses, this method's mean error, and its root-mean-square error in a change, were: density 3% low and 4% (32 cases, and 1 with no value); Young's modulus 14% low and 20% (32 cases); index 7% high and 11% (18 cases); dielectric constant κ 4% high and 24% (8 cases, and 2 with no value); Tauc gap 22% low and 29% (27 cases). Over amorphous materials of all sorts, they were 1% high and 2% for 50 bond lengths, and 1% high and 13% for 53 coordination numbers. Between like materials the Tauc gap did no better than predicting no change. There were too few cases to judge dielectric constant κ. No formation energy or thermal conductivity was compared.", "properties": {"density": {"bar": "met", "least_change_taken_as_resolved": "10%"}, "Young's modulus": {"bar": "missed, with an error in a change of 20%, against a bar of 13% and 44% for predicting no change", "least_change_taken_as_resolved": "22%"}, "refractive index": {"bar": "missed, with an error in a change of 11%, against a bar of 3.5% and 22% for predicting no change", "least_change_taken_as_resolved": "13%"}, "mean bond length": {"bar": "missed, with an error in a change of 2.7% among films, against a bar of 2% and 22% for predicting no change", "least_change_taken_as_resolved": "4%"}, "mean coordination number": {"bar": "missed, with an error in a change of 13% (15% among films), against a bar of 10% and 69% for predicting no change", "least_change_taken_as_resolved": "17%"}}, "failed": {"Tauc gap, between like materials": "an error in a change of 29%, against a bar of 9% and 24% for predicting no change"}}, "atoms_in_the_cell": {"Ag": 6, "Ge": 20, "Te": 74}, "density_g_per_cm3": 5.902, "youngs_modulus_gpa": 24.441, "mean_coordination": 2.86, "mean_bond_length_angstrom": 2.809, "formation_energy_ev_per_atom": 0.081, "refractive_index": 5.032, "bulk_modulus_gpa": 20.92, "shear_modulus_gpa": 9.362, "hse06_gap_between_levels_at_gamma_ev": 0.283, "failures": ["It gave no response to a field. Its gap in r²SCAN is under 0.25 eV, which is too narrow for a finite field."], "structure_from_the_learned_potential": {"cubic_cell_side_angstrom": 14.6, "positions_angstrom": {"Ag": [[5.158, 2.657, 8.161], [5.871, 1.811, 0.242], [13.418, 0.704, 5.136], [4.826, 4.5, 4.112], [9.763, 0.087, 9.284], [12.64, 1.55, 13.677]], "Ge": [[8.055, 9.104, 0.414], [11.452, 4.093, 1.163], [6.043, 5.719, 0.669], [8.995, 2.59, 13.17], [11.866, 0.506, 11.453], [10.848, 5.869, 9.716], [2.208, 1.141, 3.308], [6.828, 7.836, 3.523], [14.422, 6.408, 8.199], [9.944, 3.78, 6.804], [0.773, 3.817, 3.516], [5.35, 11.883, 13.831], [14.128, 12.449, 0.357], [2.617, 7.23, 0.004], [1.867, 11.88, 3.918], [9.729, 8.998, 11.854], [2.647, 8.392, 7.625], [14.278, 12.966, 8.972], [9.881, 12.306, 13.342], [4.218, 5.976, 9.829]], "Te": [[7.354, 1.915, 4.483], [13.366, 4.827, 10.149], [8.179, 10.984, 11.017], [5.815, 8.248, 9.506], [7.476, 5.069, 6.622], [6.942, 4.51, 9.451], [5.109, 12.785, 5.692], [4.484, 1.582, 10.973], [1.825, 7.318, 9.854], [7.705, 12.071, 0.568], [2.18, 9.529, 12.998], [2.606, 3.427, 9.048], [8.451, 2.494, 1.086], [14.05, 2.997, 1.249], [6.727, 3.65, 12.454], [12.689, 12.603, 11.294], [10.775, 9.725, 14.119], [12.287, 6.677, 0.945], [5.67, 9.752, 12.405], [13.165, 3.541, 5.468], [11.254, 6.234, 7.069], [2.948, 11.445, 0.426], [4.355, 6.122, 12.608], [11.707, 13.769, 0.331], [14.255, 10.273, 8.967], [6.164, 12.656, 8.289], [2.461, 12.568, 11.302], [2.585, 0.044, 9.559], [0.617, 9.532, 6.455], [9.068, 9.137, 2.997], [7.314, 12.166, 4.171], [10.877, 0.688, 3.77], [7.321, 14.418, 2.388], [3.958, 6.545, 6.212], [1.548, 14.236, 13.495], [12.302, 1.489, 8.95], [0.535, 5.626, 13.814], [0.841, 8.278, 2.371], [3.639, 13.449, 2.807], [11.426, 11.025, 5.606], [13.986, 11.829, 3.153], [2.392, 3.846, 12.484], [8.698, 7.637, 6.821], [11.446, 7.463, 3.434], [8.427, 6.745, 11.938], [8.621, 6.354, 0.07], [4.073, 10.27, 8.725], [14.445, 6.28, 4.192], [12.285, 13.654, 7.15], [11.589, 8.738, 10.067], [9.18, 0.197, 12.068], [11.233, 3.895, 12.968], [10.814, 3.704, 4.011], [14.361, 0.313, 2.369], [5.38, 8.343, 1.407], [9.136, 0.498, 6.207], [5.71, 14.308, 12.873], [9.551, 3.265, 9.552], [1.677, 12.611, 6.469], [3.039, 4.885, 2.046], [0.367, 1.639, 12.046], [1.544, 4.738, 6.816], [8.982, 10.971, 6.978], [5.974, 8.71, 5.823], [10.411, 11.925, 9.334], [13.417, 7.279, 11.904], [2.849, 9.432, 3.922], [1.528, 0.772, 5.995], [7.355, 5.34, 3.173], [14.01, 9.752, 13.664], [3.231, 2.412, 0.812], [10.751, 12.391, 3.225], [4.744, 2.104, 5.457], [7.176, 0.634, 8.448]]}}, "structure_relaxed_by_dft": {"cubic_cell_side_angstrom": 14.808, "positions_angstrom": {"Ag": [[5.114, 2.753, 8.496], [6.167, 2.773, 0.536], [13.401, 0.591, 5.115], [4.915, 4.43, 4.129], [9.843, 0.06, 9.388], [12.873, 1.378, 13.841]], "Ge": [[8.152, 9.13, 0.418], [11.664, 4.025, 1.288], [5.992, 5.793, 0.67], [9.23, 2.435, 13.431], [12.123, 0.551, 11.428], [10.977, 5.981, 9.804], [2.12, 1.347, 3.517], [6.936, 7.799, 3.5], [14.614, 6.515, 8.446], [10.002, 3.723, 6.911], [0.813, 4.09, 3.606], [5.418, 12.222, 13.963], [14.5, 12.417, 0.402], [2.818, 7.47, 14.684], [1.846, 12.136, 4.021], [9.898, 9.164, 12.048], [2.704, 8.486, 7.72], [14.544, 13.224, 8.819], [10.765, 12.502, 13.175], [4.277, 6.076, 10.004]], "Te": [[7.12, 1.756, 4.428], [13.479, 4.924, 10.394], [8.39, 11.171, 11.189], [5.965, 8.268, 9.712], [7.549, 5.059, 6.701], [7.042, 4.585, 9.546], [5.07, 12.944, 5.787], [4.641, 1.639, 11.26], [1.861, 7.474, 10.01], [7.782, 12.237, 0.395], [2.284, 9.76, 13.196], [2.511, 3.465, 9.263], [8.796, 2.173, 1.146], [14.336, 3.288, 1.322], [7.005, 3.557, 12.62], [12.883, 12.809, 11.288], [11.014, 9.857, 14.318], [12.17, 6.637, 0.913], [5.665, 10.152, 12.424], [13.391, 3.605, 5.46], [11.448, 6.183, 7.131], [3.096, 11.721, 0.497], [4.528, 6.26, 12.764], [12.139, 13.853, 0.311], [14.629, 10.543, 9.165], [6.325, 12.704, 8.315], [2.502, 12.749, 11.559], [2.698, 0.033, 9.849], [0.654, 9.715, 6.642], [9.15, 9.19, 3.022], [6.668, 11.857, 3.814], [10.876, 0.53, 3.89], [7.283, 14.243, 2.387], [3.949, 6.637, 6.27], [1.556, 14.345, 13.794], [12.328, 1.341, 8.815], [0.687, 5.852, 13.952], [1.077, 8.444, 2.477], [3.517, 13.857, 2.946], [11.486, 10.997, 5.624], [14.217, 12.149, 3.212], [2.5, 3.987, 12.814], [8.887, 7.517, 6.773], [11.649, 7.648, 3.384], [8.624, 6.901, 12.125], [8.597, 6.351, 0.055], [4.274, 10.271, 8.803], [14.637, 6.532, 4.23], [12.447, 13.622, 7.112], [11.77, 8.893, 10.23], [9.419, 0.119, 12.201], [11.496, 3.759, 13.338], [10.947, 3.639, 4.134], [14.539, 0.629, 2.356], [5.463, 8.495, 1.437], [8.968, 0.61, 6.35], [5.786, 14.78, 13.377], [9.685, 3.344, 9.695], [1.732, 12.893, 6.615], [3.085, 5.15, 2.173], [0.448, 1.644, 12.425], [1.453, 4.794, 7.038], [8.932, 11.445, 6.854], [6.08, 8.633, 5.83], [10.446, 12.035, 9.216], [13.556, 7.412, 12.026], [2.973, 9.728, 4.027], [1.202, 0.764, 6.119], [7.428, 5.297, 3.101], [14.239, 9.951, 13.854], [3.498, 2.692, 1.012], [10.859, 12.456, 3.331], [4.776, 2.241, 5.792], [7.197, 0.558, 8.625]]}}, "run_times": ["melt and quench on the learned potential PET-MAD-S 1.6 (with VASP's single points, to correct its pressure), 6 runs (100 atoms): 4,336 to 9,867 s each on 4 vCPUs (AMD EPYC).", "r²SCAN+rVV10 relaxation in VASP, 6 runs (100 atoms): 749 to 1,883 s each on 16 vCPUs (AMD EPYC, Intel Xeon).", "r²SCAN response to a field in VASP, with no result, 3 runs: 76 to 161 s each on 16 vCPUs (AMD EPYC, Intel Xeon).", "r²SCAN+rVV10 elastic constants in VASP, 6 runs (100 atoms): 759 to 2,545 s each on 16 vCPUs (AMD EPYC, Intel Xeon).", "HSE06 levels in VASP, 4 runs (100 atoms): 263 to 311 s each on 16 vCPUs (AMD EPYC, Intel Xeon).", "r²SCAN optical spectrum in VASP, 4 runs (100 atoms): 589 to 1,841 s each on 16 vCPUs (AMD EPYC, Intel Xeon).", "r²SCAN response to a field in VASP (100 atoms): 5,173 s on 16 vCPUs (AMD EPYC).", "r²SCAN+rVV10 force constants in VASP (100 atoms): 1,012 s on 16 vCPUs (AMD EPYC)."]}